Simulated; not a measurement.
{"formula": "Ag3VO4", "space_group": "C2/c", "property": "relaxed structure and ground state", "method": {"name": "optB86b-vdW", "program": "VASP 6.6.1", "in_general": "The crystal is relaxed with density functional theory in VASP, a plane-wave PAW code, using optB86b-vdW, a nonlocal van der Waals functional, with spin. DFT starts from a learned potential's guess (PET-MAD or PET-OMat) where that lies near the starting structure, and from the starting structure too where the guess goes far. A few collinear magnetic orders are tried wherever a moment survives, and the relaxation keeps the starting symmetry unless such an order lowers it. All this is at 0 K, for perfectly ordered crystals, without zero-point energy, spin–orbit coupling or a Hubbard U. VASP gives the energies, forces and stresses, and our own optimiser moves the atoms and the cell, with the stress corrected for the finite cutoff."}, "values": {"volume_Å3_per_atom": 14.38, "density_g_per_cm3": 6.33, "formation_energy_eV_per_atom": -1.197, "band_gap_eV": 0.84, "least_direct_gap_eV": 1.16, "magnetic_order": "none"}, "structure": {"cell": {"a": 9.953, "b": 5.046, "c": 10.129, "beta": 115.19}, "sites": [["Ag", "4a", 0, 0, 0], ["Ag", "8f", 0.2398, 0.4515, 0.0951], ["V", "4e", 0, 0.5511, 0.25], ["O", "8f", 0.0971, 0.3473, 0.3961], ["O", "8f", 0.1204, 0.2504, 0.7064]], "relaxed_in": "optB86b-vdW", "starting_structure": "a measured one from the Crystallography Open Database", "before_relaxation": {"space_group": "C2/c", "cell": {"a": 10.177, "b": 4.979, "c": 10.215, "beta": 115.69}, "sites": [["Ag", "4a", 0, 0, 0], ["Ag", "8f", 0.2398, 0.4592, 0.0977], ["V", "4e", 0, 0.5362, 0.25], ["O", "8f", 0.0936, 0.3343, 0.3973], ["O", "8f", 0.1185, 0.2639, 0.7107]]}}, "measured": ["Measured at 100 K: a = 10.177 Å, b = 4.979 Å, c = 10.215 Å and β = 115.69° (Cloet et al., Chemistry of Materials, 2012; COD 4001677). The relaxed volume is 1.3% smaller. In the measured cell, the relaxed fractional coordinates put every atom within 0.09 Å of its measured place."], "notes_on_the_results": {"notes": ["Relaxed Ag₃VO₄: space group C2/c, 16 atoms in the primitive cell, 14.38 Å³ per atom, 6.33 g/cm³", "Neighbours: Ag1 has 4 O (2 at 2.30 and 2 at 2.45 Å) and 4 Ag (2 at 3.13 and 2 at 3.14 Å) [AgO₄ square, angles 81 to 99°]. Ag2 has 4 O (2 at 2.15 to 2.16 and 2 at 2.47 to 2.55 Å, the nearest two 179° apart), 3 Ag (1 at 2.87, 1 at 3.13 and 1 at 3.14 Å) and 1 V at 3.13 Å. V has 4 O (2 at 1.72 and 2 at 1.76 Å) [VO₄ tetrahedron]. O1 has 1 V at 1.72 Å and 3 Ag (1 at 2.16, 1 at 2.45 and 1 at 2.55 Å). O2 has 1 V at 1.76 Å and 3 Ag (1 at 2.15, 1 at 2.30 and 1 at 2.47 Å).", "Formation energy: −1.197 eV per atom, from fcc Ag (space group Fm-3m), bcc V (space group Im-3m) and O₂ molecules.", "Magnetism: no moments. No lower state came from starting with parallel or opposed spins.", "Band gap (optB86b-vdW): 0.84 eV, indirect, from a point near k = (0, 0.57, 0) to a point near k = (0, 0.15, 0). The least direct gap is 1.16 eV, at a point near k = (0, 0.33, 0). Here k is in the reciprocal axes of the conventional cell."]}, "run_times": {"this_calculation": ["VASP, optB86b-vdW single point, 6 runs (16 atoms): from 73 s (50 k-points, light settings) to 2.8 min (120 k-points) on 32 vCPUs, summing to 11 min.", "The learned potential PET-OMat, finite-difference Hessian to precondition DFT's relaxation, 2 runs (16 atoms): 10 to 11 s each on 4 vCPUs (AMD EPYC).", "VASP, optB86b-vdW relaxation, 2 runs (16 atoms): 2.9 min (50 k-points, 3 steps) and 5.8 min (25 k-points, 7 steps) on 32 vCPUs (AMD EPYC).", "VASP, optB86b-vdW single point with band energies (16 atoms, 108 k-points, bands at 200 k-points): 9.6 min on 32 vCPUs (AMD EPYC).", "Together these used 16 vCPU-hours."]}}